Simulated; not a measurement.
{"formula": "DyCo(CN)6", "space_group": "P6_3/mmc", "property": "effective masses", "method": {"name": "r²SCAN without spin–orbit coupling or phonons, as the bare bands' conductivity masses, averaged over each edge's carriers at 300 K", "program": "Our DFT code and BoltzTraP2 26.3.1"}, "notes": ["A carrier's mass is the harmonic mean over directions.", "The distance to the next band is the least at one k-point, among the states within 0.1 eV of the edge.", "A density-of-states mass gives the effective density of states at 300 K, and can lie under the conductivity mass where a band isn't parabolic.", "Real 4f levels, which are left out, can lie within the gap, and then take the place of a band edge.", "The remaining notes are on the crystal's structure and ground state.", "Dy is calculated as trivalent, with its 4f electrons held in the core, so their moment and levels are left out. Its PAW file is pslibrary's, regenerated with an added f projector that was set by agreement with VASP.", "The gap in r²SCAN is usually too narrow, but the 4f levels that are left out, above all Pr's and Tb's, can really lie inside a wide gap, and make the real one narrower still.", "r²SCAN puts the magnetic metals Cr, Fe and Co too low in energy beside many of their compounds, so this crystal's energy above the hull may be too high."], "caution": "Some of these results are doubtful; see the notes after them.", "values": {"electron_mass_mₑ": 2.0, "electron_masses_by_direction_mₑ": {"in the ab plane": 2.0, "along c": 1.8}, "electron_density_of_states_mass_mₑ": 1.7, "effective_density_of_conduction_states_at_300_K_per_cm3": 5.5e+19, "conduction_bottom_at": "Γ", "distance_to_the_next_conduction_band_eV": 0.05, "hole_mass_mₑ": 4.6, "hole_masses_by_direction_mₑ": {"in the ab plane": 9.6, "along c": 2.2}, "hole_density_of_states_mass_mₑ": 9.4, "effective_density_of_valence_states_at_300_K_per_cm3": 7.2e+20, "valence_top_at": "M", "distance_to_the_next_valence_band_eV": 0.0}, "structure": {"cell": {"a": 7.413, "c": 12.983}, "sites": [["Dy", "2c", "1/3", "2/3", 0.25], ["Co", "2a", 0, 0, 0], ["C", "12k", 0.1183, 0.2366, 0.0834], ["N", "12k", 0.191, 0.382, 0.1362]], "relaxed_in": "r²SCAN", "starting_structure": "a measured one from the Crystallography Open Database"}, "ground_state": {"method": "r²SCAN", "program": "our DFT code", "energy_above_hull_meV_per_atom": 237, "magnetic_order_without_4f_moments": "none"}, "notes_on_the_results": {"on_the_method": {"known_error": "We have no test on bands as narrow as its holes', whose masses depend strongly on the functional, and whose real carriers often hop as small polarons."}}, "run_times": {"this_property": ["Our DFT code, r²SCAN single point with band energies, 5 runs (28 atoms, 18 k-points): from 12 s (bands at 21 k-points) to 50 s (bands at 320 k-points) on 16 vCPUs (AMD EPYC), summing to 2.4 min.", "Our DFT code, r²SCAN single point with band energies (28 atoms, 18 k-points, bands at 3 k-points): 15 s on 4 vCPUs (AMD EPYC).", "BoltzTraP2, band interpolation and Boltzmann transport (28 atoms, 14 bands, 199 irreducible k-points): 13 s on 4 vCPUs (Intel Xeon).", "Together these used 41 vCPU-minutes."]}}